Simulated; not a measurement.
{"material": "amorphous Al₉₀Si₁₀ oxide", "nominal_atomic_percent": {"Al": 35.29, "O": 60.78, "Si": 3.92}, "how_its_cells_were_made": "The learned potential PET-MAD-S 1.6 cooled 6 melts of about 102 atoms (starting temperature 3100 to 3600 K) at 68 to 78 K/ps, with its pressure corrected to DFT's, to 45% of their starting temperature, and then to 300 K in a few ps. VASP, in r²SCAN+rVV10 without spin, then relaxed each glass's atoms and volume at 0 K. Springs kept the hot anions from pairing. So fast a quench leaves more disorder than a real glass has, and the composition may really crystallise or unmix.", "cell": "Number 1 of 6. One cell's values scatter about the glass's.", "atoms_in_the_cell": {"Al": 36, "O": 62, "Si": 4}, "structure": {"method": "A learned potential's quench, last relaxed in r²SCAN+rVV10 by our DFT code.", "cubic_cell_side_angstrom": 10.328, "positions_angstrom": {"Al": [[10.06, 5.76, 7.88], [8.18, 1.24, 8.84], [1.77, 10.26, 2.47], [0.35, 2.7, 4.08], [1.73, 6.38, 10.08], [8.09, 4.17, 8.74], [1.35, 7.55, 6.91], [2.86, 3.36, 0.01], [5.49, 10.11, 8.78], [2.68, 0.29, 7.53], [2.99, 8.97, 4.96], [3.44, 2.49, 2.97], [3.55, 8.69, 9.91], [4.41, 10.06, 1.7], [0.59, 0.21, 5.32], [8.57, 9.43, 0.3], [1.01, 2.73, 7.09], [10.0, 6.13, 4.54], [9.52, 1.17, 1.61], [2.61, 5.15, 3.75], [7.99, 0.72, 5.73], [4.66, 6.49, 1.43], [6.6, 6.36, 4.32], [5.54, 4.08, 2.02], [9.47, 9.11, 7.75], [1.88, 7.43, 2.51], [5.19, 4.99, 9.12], [1.06, 0.48, 9.63], [6.02, 3.04, 5.01], [5.21, 2.43, 8.15], [7.6, 6.63, 6.84], [8.69, 8.9, 3.54], [0.23, 3.64, 9.72], [4.55, 7.25, 7.06], [8.33, 4.17, 5.52], [9.45, 6.67, 1.57]], "O": [[5.04, 2.95, 3.58], [4.2, 5.53, 7.59], [2.45, 0.09, 5.76], [9.7, 2.99, 0.85], [3.73, 5.17, 5.08], [8.28, 6.41, 5.14], [5.23, 5.11, 0.52], [9.02, 5.14, 2.22], [9.16, 2.4, 3.02], [9.15, 10.03, 4.82], [0.79, 7.1, 1.09], [0.15, 1.97, 5.73], [7.11, 3.39, 1.67], [5.03, 3.23, 6.47], [5.74, 5.81, 2.83], [4.54, 8.77, 4.31], [1.26, 6.21, 3.75], [1.55, 2.25, 9.98], [0.76, 0.37, 1.1], [3.23, 6.24, 2.43], [6.42, 3.81, 8.64], [2.98, 7.76, 6.28], [4.69, 8.53, 8.29], [9.03, 2.71, 8.67], [1.67, 4.67, 0.05], [7.03, 8.25, 3.84], [9.32, 5.18, 9.56], [2.96, 8.91, 1.49], [8.87, 9.8, 2.06], [2.53, 3.34, 6.52], [0.58, 4.15, 7.98], [8.38, 0.88, 0.21], [7.07, 9.13, 9.43], [2.31, 9.61, 9.01], [3.84, 3.29, 1.48], [5.86, 10.22, 2.59], [3.31, 0.82, 2.58], [8.37, 4.97, 7.16], [2.03, 3.43, 3.56], [4.27, 0.88, 7.83], [6.42, 0.15, 5.19], [9.92, 9.6, 9.38], [6.78, 4.59, 4.8], [8.27, 7.57, 0.53], [6.47, 1.25, 8.58], [7.63, 2.46, 5.63], [1.77, 8.83, 3.67], [6.5, 6.45, 8.87], [0.36, 6.31, 6.21], [0.49, 9.08, 6.61], [6.01, 6.97, 6.09], [8.5, 0.22, 7.36], [4.05, 3.46, 9.06], [9.86, 4.27, 4.68], [0.88, 0.95, 3.64], [8.8, 7.5, 7.74], [9.55, 7.44, 3.2], [3.38, 6.94, 10.15], [5.63, 7.8, 0.78], [4.6, 10.15, 10.31], [1.08, 6.87, 8.52], [1.18, 1.15, 7.88]], "Si": [[5.94, 9.49, 4.01], [8.66, 3.61, 1.94], [6.8, 7.6, 10.01], [3.76, 4.33, 6.45]]}}, "density": {"method": "The volume that VASP's r²SCAN+rVV10 gave after the learned potential's quench.", "known_error": "It was 4% from the measured density (root mean square) in 45 oxide glasses and dense films.", "g_per_cm3": 3.13}, "thermal_conductivity": {"method": "Calculated by the harmonic theory of Allen and Feldman, in r²SCAN+rVV10 without spin, by our plane-wave PAW DFT code. That relaxed the cell's atoms again at its volume, to 0.003 eV/Å, and found its force constants by perturbation theory, at 500 eV and Γ. They were interpolated to 4×4×4 wavevectors, with the long-ranged forces of the Born charges. A mode's diffusivity sums its couplings to the others by the heat flux, and we gave that sum's delta function a Gaussian's standard deviation of 1.5 meV, which is four spacings of the lower half of the modes. The modes have Bose–Einstein statistics, and the structure is frozen at every temperature. Anharmonicity, the long free paths of sound waves, any electrons' heat and a film's interfaces are left out.", "known_error": "It usually reads low, and it failed its check on films. For about 55 bulk oxide glasses at room temperature, it gave a median 0.8 of the measured value, and 0.65 to 1.1 for eight in ten. About a quarter of those were measured as diffusivities, which we multiplied by our own heat capacities. For 19 oxide and nitride films the median was 0.8 too, but that range was 0.5 to 1.6, and it predicted the changes between one laboratory's films no better than assuming none. In–Zn and In–Ga–Zn oxides read 0.45 to 0.75, and no oxide of Hf or Zr could be checked. Other temperatures are nearly unchecked, and the cold values can be much lower still, as Si₃N₄'s was at 100 K.", "at_300_k_w_per_m_k": 1.46, "along_x_y_and_z_at_300_k_w_per_m_k": [1.48, 1.57, 1.35], "by_temperature_w_per_m_k": {"100 K": 0.548, "150 K": 0.878, "200 K": 1.13, "250 K": 1.32, "300 K": 1.46, "400 K": 1.65, "500 K": 1.75, "600 K": 1.82}}, "dielectric_response": {"method": "Perturbation theory in r²SCAN+rVV10 by our DFT code, on a shifted 2×2×2 mesh, with the ions' part from the harmonic modes at Γ. One soft mode can dominate that part in a cell.", "known_error": "These weren't themselves checked against measurements. In 356 oxide cells both constants were a median 2% above those of a method in VASP, whose static constant erred by about 25% against measured oxides. That one was 1.6 to 1.8 times too high for five of nine films with much La or Zr, and only 0.4 to 0.6 of the four highest measured constants, those of Nb₂O₅, SrTa₂O₆, LaLuO₃ and a bismuth borate.", "electronic_dielectric_constant": 2.78, "static_dielectric_constant": 8.06, "mean_born_charges_e": {"Al": 2.78, "O": -1.82, "Si": 3.14}}, "run_times": ["r²SCAN+rVV10 relaxation, perturbation theory with a field and Allen–Feldman sums in our DFT code (102 atoms): 342 s on 16 vCPUs (AMD EPYC)."]}